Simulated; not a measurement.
{"property": "binding energies and charge levels of a defect pair", "host": "wurtzite ZnO", "formula": "ZnO", "space_group": "P6_3mc", "defect": "Cu on a site of Zn next to a vacancy of O", "symbol": "Cu_Zn–v_O", "method": "The defects' values and the gaps are calculated by DFT, and not measured. The main ones are the hybrid HSE06's, with PBE0's and r²SCAN's beside them where those were obtained. The program is the DFT code, a plane-wave PAW code, at 420 eV, with one mean-value k-point in each supercell. In every functional the cell is held at r²SCAN's lattice, and the host's sites and the distances between them are r²SCAN's. At each charge r²SCAN relaxed many starts in the small cell (sites, bonds made or broken, spins and random moves), and the best of those in the main cell. HSE06 then relaxed the best few at the charges that might be stable, with further starts where a carrier might settle on one atom. PBE0, whose gap is wider, relaxed HSE06's lowest states again. Charged cells have Kumagai and Oba's correction (Phys. Rev. B 89, 195205), by our own code, with the static permittivity. Band edges are the perfect crystal's in the same functional, a hybrid's from a coarse mesh plus r²SCAN's change to a fine one, and they aren't shifted to the measured gap. As a check of the size, r²SCAN's lowest structures were relaxed again in the large cell. There is no spin–orbit coupling, dispersion term or vibrational energy. Each run's spin is collinear and fixed. Open shells with no net spin were tried only on dangling bonds in a covalent crystal, or where some moments had turned over by themselves. Holes on separate anions were mostly tried only with parallel spins, so their net spin is undecided.", "known_error": "Against 60 measured levels of pairs, most of them in Si and none a deep one in an oxide, this method's HSE06 missed by 0.09 eV on average and by at most 0.42, so close levels or spins may be in the wrong order, and 14 of the 60 came out metastable or at or beyond a band's edge. Against 18 measured binding energies HSE06 missed by 0.21 eV on average and by at most 0.74, nearly always binding too strongly. Other functionals' values weren't checked against measurements. Levels in wide-gap oxides and nitrides are probably less sure, since they move with the share of exact exchange. The large cell moved about 95% of r²SCAN's levels and bindings by 0.09 eV or less, though it tends to move a layered host's further. Searching 61 defects again, with three times the random moves, found a lower state in HSE06 for 5 of them, by 0.2 to 0.5 eV, and at 7 of 183 stable charges.", "definitions": "The two parts are nearest neighbours of their kinds of site, and an interstitial lies beside its partner or on an atom beside it. A binding energy is the separate parts' energy less the pair's, so it's positive where they attract. At a fixed charge the parts share it in the cheapest way that their counted states allow, which may leave a hole (h⁺) or an electron (e⁻) to the crystal. At a given Fermi level each has its own stable charge, and electrons come and go at that level. A neutral defect is the lowest of its neutral state and its charged ones with their carriers given to the crystal, at the band's edge or self-trapped. Each charge has the lowest sites, shape and spin that were found for it, so a level may join states on unlike sites. Levels are thermodynamic. Stable charges, structures and unlabelled values are HSE06's. A level at or just beyond an edge is of a localised state, and may lie inside the real gap, above all where HSE06's is too narrow. Another functional's values are for the same charges, from its own valence band, and may lie outside its own gap. They're left out where no such state was obtained in it, or its lowest isn't counted. A state isn't counted if a carrier has over 30% of its weight spread on the far half of the atoms, so shallow, hydrogen-like levels are missing, and such a donor or acceptor shows as charged across the gap. Nor is one in which the host breaks down at an extreme charge, by joining its anions with more holes than the parts bring or by further atoms leaving their sites, though most that have a milder charge's shape do count, as do most pairs with v_O at +2. Such states weren't searched in full. A state's energy is its cell's less the perfect cell's, with its electrons exchanged at the valence band's top and no reservoir for its atoms. Its nearest atoms are in Å from its middle. An atom's moment is the spin in its share of the cell, which can be a neighbour's dangling bond's. A small v is a vacancy.", "notes_with_values_in_HSE06_unless_they_name_another_method": [], "band_gap_eV": {"HSE06": 2.53, "PBE0": 3.21, "r2SCAN": 1.24}, "binding_energies": {"at_fixed_charge": [{"reaction": "Cu_Zn(0) + v_O(+2) → Cu_Zn–v_O(+2)", "binding_eV": {"HSE06": 0.6, "PBE0": 0.59, "r2SCAN": 0.68, "r2SCAN_in_the_large_cell": 0.67}}, {"reaction": "Cu_Zn(0) + v_O(+1) → Cu_Zn–v_O(+1)", "binding_eV": {"HSE06": 0.9, "PBE0": 0.91, "r2SCAN": 1.02, "r2SCAN_in_the_large_cell": 1.01}}, {"reaction": "Cu_Zn(0) + v_O(0) + e⁻ → Cu_Zn–v_O(-1)", "binding_eV": {"HSE06": 0.92}}], "by_fermi_level_in_HSE06": [{"fermi_level": "the valence band's top", "reaction": "Cu_Zn(+1) + v_O(+2) + e⁻ → Cu_Zn–v_O(+2)", "binding_eV": {"HSE06": 0.4}}, {"fermi_level": "mid-gap", "reaction": "Cu_Zn(0) + v_O(+2) → Cu_Zn–v_O(+2)", "binding_eV": {"HSE06": 0.6}}, {"fermi_level": "the conduction band's bottom", "reaction": "Cu_Zn(0) + v_O(0) + e⁻ → Cu_Zn–v_O(-1)", "binding_eV": {"HSE06": 0.92}}], "between_neutral_defects_in_HSE06": {"binding_eV": {"HSE06": 0.16}, "with_their_carriers_in_the_crystal": []}, "further_apart_in_r2SCAN": {"charge": 1, "about": "Some pairings beyond nearest neighbours, on the nearest pair's kinds of site, each relaxed once at its spin, with no search. A negative energy means that it's bound more strongly.", "pairings": [{"sites_apart_Å": 3.23, "energy_above_the_nearest_pair_eV": {"r2SCAN": 0.69}}, {"sites_apart_Å": 3.79, "energy_above_the_nearest_pair_eV": {"r2SCAN": 0.92}}, {"sites_apart_Å": 3.79, "energy_above_the_nearest_pair_eV": {"r2SCAN": 0.94}}, {"sites_apart_Å": 4.57, "energy_above_the_nearest_pair_eV": {"r2SCAN": 0.92}}, {"sites_apart_Å": 4.57, "energy_above_the_nearest_pair_eV": {"r2SCAN": 0.94}}]}}, "stable_charges_in_HSE06": [2, 1, -1], "charge_transition_levels": [{"transition": "(+2/+1)", "above_valence_band_eV": {"HSE06": 1.59, "PBE0": 1.96, "r2SCAN": 0.61, "r2SCAN_in_the_large_cell": 0.61}, "below_conduction_band_in_HSE06_eV": 0.94}, {"transition": "(+1/-1)", "above_valence_band_eV": {"HSE06": 1.94, "PBE0": 2.31, "r2SCAN": 0.91, "r2SCAN_in_the_large_cell": 0.89}, "below_conduction_band_in_HSE06_eV": 0.59}], "levels_of_metastable_charges_between": [{"transition": "(+1/0)", "above_valence_band_eV": {"HSE06": 2.1, "r2SCAN": 1.05}, "below_conduction_band_in_HSE06_eV": 0.43}, {"transition": "(0/-1)", "above_valence_band_eV": {"HSE06": 1.77, "r2SCAN": 0.78}, "below_conduction_band_in_HSE06_eV": 0.76}], "parts_alone": {"Cu_Zn": {"stable_charges_in_HSE06": [1, 0], "charge_transition_levels": [{"transition": "(+1/0)", "above_valence_band_eV": {"HSE06": 0.2, "PBE0": 0.55, "r2SCAN": 0.05, "r2SCAN_in_the_large_cell": 0.06}, "below_conduction_band_in_HSE06_eV": 2.33}], "levels_at_or_just_beyond_an_edge_in_HSE06": [{"transition": "(0/-1)", "above_valence_band_eV": {"HSE06": 2.79, "PBE0": 3.16, "r2SCAN": 1.64, "r2SCAN_in_the_large_cell": 1.6}, "below_conduction_band_in_HSE06_eV": -0.26, "below_conduction_band_in_PBE0_eV": 0.05}]}, "v_O": {"stable_charges_in_HSE06": [2, 0], "charge_transition_levels": [{"transition": "(+2/0)", "above_valence_band_eV": {"HSE06": 1.63, "PBE0": 2.0, "r2SCAN": 0.67, "r2SCAN_in_the_large_cell": 0.66}, "below_conduction_band_in_HSE06_eV": 0.9}], "levels_of_metastable_charges_between": [{"transition": "(+2/+1)", "above_valence_band_eV": {"HSE06": 1.9, "PBE0": 2.27, "r2SCAN": 0.96, "r2SCAN_in_the_large_cell": 0.95}, "below_conduction_band_in_HSE06_eV": 0.63}, {"transition": "(+1/0)", "above_valence_band_eV": {"HSE06": 1.36, "PBE0": 1.73, "r2SCAN": 0.39, "r2SCAN_in_the_large_cell": 0.38}, "below_conduction_band_in_HSE06_eV": 1.17}]}}, "states": [{"method": "HSE06", "charge": 3, "stable_for_fermi_levels_eV": null, "net_spin_μB": 0, "structure": "One Cu lies 0.57 Å from a 4-fold site of Zn, with 3 O at 1.78 to 1.83 Å. A 4-fold site of O is empty, 2.51 Å from the Cu.", "energy_eV": {"HSE06": -2736.785}, "of_which_Kumagai_Oba_correction_eV": 1.46}, {"method": "HSE06", "charge": 2, "stable_for_fermi_levels_eV": [0.0, 1.59], "net_spin_μB": 1, "structure": "One Cu lies 0.49 Å from a 4-fold site of Zn, with 3 O at 1.85 to 1.89 Å. A 4-fold site of O is empty, 2.45 Å from the Cu. Its largest moments, in μB, are 0.73 on Cu and 0.11 on O.", "energy_eV": {"HSE06": -2738.136}, "of_which_Kumagai_Oba_correction_eV": 0.64, "nearest_atoms": ["Cu -1.02 0.59 0.33", "O -0.55 2.27 -0.30", "O -2.23 -0.65 -0.30", "O -0.62 0.36 2.16", "Zn 1.01 -2.89 0.43", "Zn 3.00 0.57 0.44", "Zn 1.02 -0.59 -2.83"]}, {"method": "HSE06", "charge": 1, "stable_for_fermi_levels_eV": [1.59, 1.94], "net_spin_μB": 0, "structure": "One Cu lies 0.46 Å from a 4-fold site of Zn, with 3 O at 1.91 to 2.15 Å. A 4-fold site of O is empty, 2.38 Å from the Cu.", "energy_eV": {"HSE06": -2736.546}, "of_which_Kumagai_Oba_correction_eV": 0.129, "nearest_atoms": ["Cu -1.00 0.58 0.26", "O -2.31 -0.70 -0.29", "O -0.55 2.35 -0.29", "O -0.61 0.36 2.36", "Zn 2.94 0.58 0.50", "Zn 0.98 -2.84 0.50", "Zn 0.97 -0.57 -2.72"], "next_state_found": {"method": "HSE06", "higher_by_eV": {"HSE06": 0.49}, "net_spin_μB": 2, "structure": "One Cu lies 0.34 Å from a 4-fold site of Zn, with 3 O at 1.87 to 1.89 Å. A 4-fold site of O is empty, 2.30 Å from the Cu. Its largest moments, in μB, are 0.82 on Cu, 0.18 on Zn, 0.18 on Zn, 0.17 on Zn and 0.12 on O."}}, {"method": "HSE06", "charge": 0, "stable_for_fermi_levels_eV": null, "net_spin_μB": 1, "structure": "One Cu lies on a 4-fold site of Zn, with 3 O at 1.91 to 1.95 Å. A 4-fold site of O is empty, 1.94 Å from the Cu. Its largest moments, in μB, are 0.77 on Cu and 0.11 on O.", "energy_eV": {"HSE06": -2734.442}, "of_which_Kumagai_Oba_correction_eV": 0}, {"method": "HSE06", "charge": -1, "stable_for_fermi_levels_eV": [1.94, 2.53], "net_spin_μB": 0, "structure": "One Cu lies 0.52 Å from a 4-fold site of Zn, with 3 O at 2.16 to 2.17 Å and 3 Zn at 2.57 to 2.58 Å. A 4-fold site of O is empty, 1.45 Å from the Cu.", "energy_eV": {"HSE06": -2732.669}, "of_which_Kumagai_Oba_correction_eV": 0.205, "nearest_atoms": ["Cu 0.00 -0.68 0.24", "Zn -1.43 1.46 0.33", "Zn 1.43 1.46 0.33", "Zn 0.00 0.63 -1.97", "O 0.00 -1.16 2.35", "O 1.60 -2.07 -0.24", "O -1.60 -2.07 -0.24"]}], "search": {"charges_tried": [-3, -2, -1, 0, 1, 2, 3, 4], "r2SCAN_relaxations_in_the_small_cell": 316, "r2SCAN_relaxations_in_the_main_cell": 30, "HSE06_relaxations": 12}, "host_crystal": {"lattice": "relaxed in r²SCAN", "primitive_cell_Å": ["3.2351 0.0000 0.0000", "-1.6176 2.8017 0.0000", "0.0000 0.0000 5.2112"], "atoms_Å": ["Zn 0.0000 1.8678 5.2096", "Zn 1.6176 0.9339 2.6040", "O 0.0000 1.8678 1.9767", "O 1.6176 0.9339 4.5823"], "static_permittivity_in_r2SCAN_xx_yy_zz": [8.8, 8.8, 9.7], "supercells": {"small": {"atoms": 72, "nearest_image_Å": 10}, "main": {"atoms": 140, "nearest_image_Å": 12.4, "matrix": [[2, 4, -1], [1, -3, -1], [-4, -3, -1]], "k_point": [0.23, -0.23, 0.25]}, "large": {"atoms": 280, "nearest_image_Å": 16}}}, "run_times": ["search of many r²SCAN relaxations, four at a time, in the small cell, 12 runs (71 to 72 atoms): 297 to 1,791 s each on 16 vCPUs (AMD EPYC).", "r²SCAN relaxation, in the main cell, 36 runs: 40 to 390 s each on 8 vCPUs (AMD EPYC, Intel Xeon).", "HSE06 band edges, in the primitive cell (4 atoms): 8 s on 32 vCPUs (AMD EPYC).", "r²SCAN band edges, in the primitive cell, 2 runs (4 atoms): 5 to 10 s each on 32 vCPUs (AMD EPYC).", "HSE06 relaxation, in the main cell, 13 runs: 5 to 31 s each on one H100.", "r²SCAN relaxation, in the large cell: 57 s on 32 vCPUs (AMD EPYC).", "r²SCAN relaxation, in the large cell, 3 runs: 6 to 10 s each on one H100.", "PBE0 relaxation, in the main cell, 4 runs: 5 to 10 s each on one H100.", "PBE0 band edges, in the primitive cell (4 atoms): 7 s on 32 vCPUs (AMD EPYC)."]}